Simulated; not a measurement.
{"material": "amorphous SiO₂/largely crystalline HfO₂ with an oxide layer of 50% Ho and 50% W", "family": "dipole layers between amorphous silica and largely crystalline hafnia", "design": {"dopant": "W", "codopant": "Ho", "share": 50}, "added_cations_1e14_per_cm2": {"Ho": 3.63, "W": 3.63}, "method": "Learned potentials made this structure. NEP89 quenched the two films, and PET-MAD relaxed them, and then, with every mass set to 25 u, melted the middle of the stack at 5000 K, held it at 3200 K for 4.5 ps, cooled it to 1400 K in 9 ps and then to 100 K, and relaxed it. r²SCAN in our DFT code at 500 eV (PAW, Γ point, dipole correction) then relaxed it for up to 12 steps, towards 0.12 eV/Å. Atoms tagged 0 stayed where the potentials put them, and those tagged 2 moved as one body. The undoped stacks' and crystalline oxides' values were calculated beforehand in our DFT code, with the same PAW files. A threshold shift is the vacuum step of a blank, which is the same stack with a layer of HfO₂, less this stack's. The learned potential is poor for open 4f shells, so it melted Y in place of Ho, and only the DFT relaxation tells the two apart. There Ho is trivalent, with its 4f electrons held in the core, so their levels are left out of the gap.", "check_against_measurements": "This method missed its check: for six elements, differences between mean shifts were 0.32 V off, where 0.25 was allowed and predicting no change gives 0.44. That supports a large change's direction, and not its size. The other quantities are unchecked. No measured shift was compared for Ho. No measured shift was compared for W.", "limits": "There is no silicon channel, gate metal or fixed charge, and the layer was put at the interface by hand. The potentials have no explicit long-range electrostatics. PET-MAD's energies favour large dipoles more than r²SCAN's do, so it probably exaggerates differences between layers. The slab's free faces can set its gap. The melt's height is fixed by an assumed volume for each oxide, which the added thickness mostly repeats.", "note": "This is one small glass. Its step scatters from glass to glass by 0.6 to 1.2 V, depending on the layer, so only the mean of many is a prediction. A state's shares are as our DFT code divides it among the atoms, and another division would give other shares.", "caution": "Some of these results are doubtful; see the notes after them.", "zero_of_the_shifts": "The blank only adds HfO₂ to HfO₂, which should shift nothing, yet its vacuum step lies 0.26 ± 0.05 V from that of the stack with no layer, for an unknown cause. So the zero of these shifts is unsure by about that much, and those from the blank were mostly more negative than the measured ones. This layer's mean shift is negative from the blank and positive from the stack with no layer, so the calculation doesn't show which way it moves a threshold.", "threshold_shift_of_all_cells_V": {"mean": -0.226, "standard_error": 0.082, "cells": 126, "mean_from_the_stack_with_no_layer": 0.037}, "r2SCAN": {"vacuum_step_hafnia_less_silica_eV": -1.812, "slab_gap_eV": 3.043, "highest_filled_state_shares": {"O": 0.96, "Si": 0.03, "Hf": 0.0, "W": 0.0, "Ho": 0.01}, "lowest_empty_state_shares": {"O": 0.38, "Si": 0.0, "Hf": 0.07, "W": 0.55, "Ho": 0.0}, "threshold_shift_V": 0.536, "largest_force_left_eV_per_angstrom": 0.119, "dopants": {"Ho": {"effective_coordination_number": 5.09, "oxygen_bond_angstrom": 2.232, "share_of_its_oxygens_on_Si": 0.28, "share_of_its_oxygens_on_Hf": 0.5}, "W": {"effective_coordination_number": 4.9, "oxygen_bond_angstrom": 1.852, "share_of_its_oxygens_on_Si": 0.19, "share_of_its_oxygens_on_Hf": 0.57}}, "Si_O_Si_bridges": 42, "oxygens_on_one_Si": 12, "O_O_bonds": 0}, "structure_from_the_learned_potentials": {"cell_angstrom": [10.5, 10.5, 30.0], "elements": "O O O O O O Si O Si Si Si O O O O O Si Si Si O O O O O O Si Si Si O O O Si O O O O Si O O O O Si O O O O Si Si O O Si Si O O Si O O O O O Si Si Si Si O O O Si O O O Si O O Hf O O Hf Hf Hf O O O Hf O O O O Hf O O O Hf O O Hf O O O O Hf O Hf O O Hf O O O O O O Hf Hf Hf O Hf Hf O O O Hf Hf O Hf O O O Hf O Hf O O O O O O O O Hf Hf O O Hf O W O O O O W Ho O W O O O O Ho Ho O W O O O O Ho O O O", "tags": "01000110010010111010110110011101111010000110111101110000110000011010101022221112112112212212212122211122122221112211111112221112121121212122221111111111111111111111111111", "positions_angstrom": [[2.609, 7.785, 8.234], [4.05, 4.441, 17.214], [5.663, 5.964, 8.451], [4.306, 8.141, 6.286], [8.296, 1.01, 6.122], [2.641, 4.172, 15.07], [7.213, 3.162, 13.166], [8.242, 5.737, 7.446], [5.286, 4.387, 8.385], [9.175, 4.777, 11.604], [10.488, 8.053, 6.4], [6.395, 3.799, 7.376], [9.14, 6.595, 14.796], [2.153, 3.563, 5.666], [5.424, 3.686, 9.805], [1.502, 10.011, 8.968], [10.455, 6.007, 14.008], [8.825, 5.439, 5.96], [1.29, 8.387, 8.96], [3.838, 4.085, 7.723], [4.911, 1.063, 10.249], [0.829, 7.985, 10.468], [0.274, 1.742, 5.956], [6.193, 2.614, 12.009], [5.578, 0.274, 13.721], [6.728, 1.001, 6.453], [0.624, 3.317, 6.2], [1.399, 3.548, 14.165], [7.718, 7.19, 9.63], [10.098, 10.328, 10.699], [6.477, 1.127, 8.081], [5.846, 0.154, 9.22], [10.172, 5.767, 12.432], [6.634, 9.814, 10.317], [1.565, 3.83, 12.6], [6.797, 8.0, 7.47], [0.657, 3.634, 9.414], [1.538, 8.068, 5.882], [9.853, 0.628, 8.15], [2.889, 5.972, 6.211], [6.051, 10.086, 6.029], [8.683, 6.936, 16.314], [0.776, 2.048, 9.792], [4.785, 4.361, 5.306], [6.486, 4.338, 14.044], [1.95, 4.382, 10.08], [2.724, 4.191, 11.524], [0.32, 0.543, 9.432], [9.567, 6.902, 5.662], [9.845, 4.296, 10.187], [7.632, 7.27, 11.226], [10.306, 8.876, 11.409], [9.976, 4.324, 5.63], [4.895, 9.647, 8.35], [7.15, 6.618, 8.263], [6.222, 2.207, 5.469], [6.26, 7.634, 12.055], [8.862, 8.206, 11.692], [7.487, 4.775, 5.197], [0.604, 3.731, 7.754], [3.409, 4.463, 6.189], [5.507, 8.925, 7.032], [6.265, 3.812, 5.755], [5.045, 2.563, 10.892], [8.096, 5.683, 17.15], [0.049, 7.833, 8.052], [8.644, 3.518, 12.46], [2.859, 7.511, 6.65], [7.807, 5.674, 11.559], [9.984, 9.557, 6.051], [7.556, 1.952, 14.14], [9.77, 0.587, 6.543], [8.896, 3.579, 22.789], [1.903, 8.83, 22.796], [7.146, 10.244, 23.274], [3.646, 1.184, 24.803], [1.459, 6.027, 16.894], [5.362, 8.393, 20.606], [1.91, 3.574, 20.672], [5.398, 2.331, 24.377], [0.39, 10.198, 16.985], [2.155, 9.681, 15.09], [3.652, 8.875, 24.754], [1.712, 1.03, 16.186], [2.266, 9.774, 18.908], [1.899, 6.108, 22.986], [7.149, 6.434, 24.799], [0.114, 9.437, 21.107], [7.148, 4.993, 23.273], [1.899, 3.58, 22.792], [8.095, 1.682, 20.381], [5.401, 3.577, 22.79], [3.647, 10.243, 23.278], [0.21, 4.844, 21.112], [8.898, 8.828, 22.793], [7.311, 5.854, 19.495], [0.149, 6.434, 24.801], [5.396, 0.856, 22.989], [7.148, 1.185, 24.799], [3.67, 10.096, 21.072], [8.908, 9.713, 17.046], [3.41, 2.342, 20.109], [8.897, 2.331, 24.374], [3.649, 3.626, 24.748], [1.247, 7.497, 19.226], [1.9, 7.579, 24.379], [1.898, 0.858, 22.988], [0.147, 1.186, 24.801], [3.65, 6.432, 24.799], [7.013, 7.297, 21.016], [5.929, 7.259, 18.717], [0.163, 4.514, 14.651], [0.148, 10.245, 23.277], [3.648, 4.993, 23.273], [8.797, 8.552, 20.756], [3.651, 7.508, 20.724], [5.248, 3.604, 20.531], [5.414, 7.936, 16.886], [5.5, 9.852, 19.053], [0.398, 2.287, 20.518], [3.704, 5.354, 12.017], [5.399, 7.58, 24.375], [1.898, 2.331, 24.377], [0.147, 8.876, 24.752], [1.604, 8.365, 17.49], [1.314, 2.886, 16.962], [3.331, 1.058, 17.255], [8.898, 0.855, 22.986], [2.062, 8.728, 20.666], [5.396, 8.828, 22.79], [3.812, 0.629, 19.144], [7.109, 9.919, 21.085], [5.399, 6.105, 22.984], [8.846, 4.345, 19.171], [7.146, 8.877, 24.749], [9.972, 7.749, 17.027], [7.148, 3.628, 24.751], [3.692, 4.679, 21.154], [0.145, 3.627, 24.748], [0.148, 4.995, 23.274], [8.899, 7.58, 24.378], [8.899, 6.107, 22.987], [3.457, 8.048, 17.074], [9.253, 3.311, 20.756], [9.067, 6.946, 19.678], [6.493, 0.723, 15.209], [8.197, 10.473, 15.388], [1.854, 4.463, 18.862], [5.703, 9.859, 16.191], [5.684, 1.748, 19.592], [7.112, 0.555, 19.418], [0.018, 5.723, 18.741], [1.256, 6.985, 14.158], [2.234, 8.621, 13.641], [7.702, 0.9, 17.755], [5.952, 4.435, 18.856], [3.804, 7.739, 13.892], [1.307, 1.976, 14.482], [6.181, 4.382, 16.48], [5.196, 6.077, 13.378], [5.557, 6.366, 15.683], [2.328, 4.427, 16.953], [7.07, 4.559, 21.14], [3.002, 9.501, 12.266], [8.441, 9.546, 19.032], [5.851, 2.159, 16.081], [5.217, 9.63, 11.96], [3.579, 2.801, 11.469], [7.621, 8.156, 16.471], [0.53, 9.03, 12.84]]}, "structure_after_r2SCAN": {"cell_angstrom": [10.5, 10.5, 30.0], "elements": "O O O O O O Si O Si Si Si O O O O O Si Si Si O O O O O O Si Si Si O O O Si O O O O Si O O O O Si O O O O Si Si O O Si Si O O Si O O O O O Si Si Si Si O O O Si O O O Si O O Hf O O Hf Hf Hf O O O Hf O O O O Hf O O O Hf O O Hf O O O O Hf O Hf O O Hf O O O O O O Hf Hf Hf O Hf Hf O O O Hf Hf O Hf O O O Hf O Hf O O O O O O O O Hf Hf O O Hf O W O O O O W Ho O W O O O O Ho Ho O W O O O O Ho O O O", "tags": "01000110010010111010110110011101111010000110111101110000110000011010101022221112112112212212212122211122122221112211111112221112121121212122221111111111111111111111111111", "positions_angstrom": [[2.609, 7.785, 8.234], [4.441, 4.101, 17.01], [5.663, 5.964, 8.451], [4.306, 8.141, 6.286], [8.296, 1.01, 6.122], [2.909, 3.83, 14.932], [7.438, 2.936, 13.052], [8.242, 5.737, 7.446], [5.286, 4.387, 8.385], [9.351, 4.669, 11.572], [10.488, 8.053, 6.4], [6.395, 3.799, 7.376], [9.371, 6.337, 14.708], [2.153, 3.563, 5.666], [5.428, 3.678, 9.802], [1.506, 9.993, 8.938], [10.71, 5.783, 13.95], [8.825, 5.439, 5.96], [1.296, 8.376, 8.949], [3.838, 4.085, 7.723], [4.949, 1.023, 10.217], [0.894, 7.944, 10.457], [0.274, 1.742, 5.956], [6.422, 2.509, 11.855], [5.773, 0.059, 13.605], [6.728, 1.001, 6.453], [0.624, 3.317, 6.2], [1.59, 3.276, 14.089], [7.762, 7.127, 9.635], [10.165, 10.281, 10.725], [6.477, 1.127, 8.081], [5.876, 0.123, 9.208], [10.397, 5.614, 12.378], [6.682, 9.759, 10.274], [1.674, 3.638, 12.536], [6.797, 8.0, 7.47], [0.76, 3.578, 9.39], [1.538, 8.068, 5.882], [9.853, 0.628, 8.15], [2.889, 5.972, 6.211], [6.051, 10.086, 6.029], [8.988, 6.62, 16.251], [0.833, 1.997, 9.776], [4.785, 4.361, 5.306], [6.703, 4.074, 13.975], [2.091, 4.26, 10.058], [2.85, 4.077, 11.509], [0.33, 0.51, 9.427], [9.567, 6.902, 5.662], [9.96, 4.265, 10.125], [7.777, 7.157, 11.228], [10.404, 8.827, 11.433], [9.976, 4.324, 5.63], [4.895, 9.647, 8.35], [7.15, 6.618, 8.263], [6.222, 2.207, 5.469], [6.396, 7.476, 12.044], [8.971, 8.124, 11.703], [7.487, 4.775, 5.197], [0.604, 3.731, 7.754], [3.409, 4.463, 6.189], [5.507, 8.925, 7.032], [6.265, 3.812, 5.755], [5.165, 2.494, 10.864], [8.381, 5.346, 17.044], [0.049, 7.833, 8.052], [8.865, 3.38, 12.401], [2.859, 7.511, 6.65], [7.99, 5.573, 11.566], [9.984, 9.557, 6.051], [7.802, 1.656, 13.928], [9.77, 0.587, 6.543], [9.3, 2.978, 22.627], [2.307, 8.229, 22.634], [7.55, 9.643, 23.112], [4.05, 0.583, 24.641], [1.831, 5.673, 16.788], [5.731, 7.874, 20.423], [2.304, 3.072, 20.489], [5.802, 1.73, 24.215], [0.727, 9.86, 16.877], [2.475, 9.478, 14.944], [4.055, 8.274, 24.592], [1.99, 0.724, 16.069], [2.603, 9.333, 18.798], [2.303, 5.507, 22.824], [7.553, 5.834, 24.636], [0.505, 8.927, 20.974], [7.551, 4.393, 23.111], [2.302, 2.98, 22.63], [8.437, 1.194, 20.307], [5.805, 2.976, 22.628], [4.051, 9.642, 23.116], [0.598, 4.325, 20.953], [9.301, 8.227, 22.63], [7.685, 5.377, 19.326], [0.553, 5.834, 24.639], [5.8, 0.256, 22.827], [7.552, 0.584, 24.637], [4.105, 9.539, 20.901], [9.249, 9.409, 16.88], [3.772, 1.814, 19.962], [9.301, 1.731, 24.212], [4.053, 3.025, 24.586], [1.605, 7.05, 19.078], [2.304, 6.978, 24.216], [2.302, 0.257, 22.826], [0.551, 0.585, 24.639], [4.054, 5.832, 24.637], [7.403, 6.792, 20.849], [6.267, 6.782, 18.567], [0.42, 4.301, 14.625], [0.552, 9.644, 23.115], [4.052, 4.393, 23.11], [9.192, 8.055, 20.58], [4.033, 6.974, 20.535], [5.656, 3.088, 20.364], [5.753, 7.652, 16.793], [5.888, 9.356, 18.828], [0.77, 1.824, 20.215], [3.796, 5.264, 12.014], [5.803, 6.979, 24.212], [2.302, 1.73, 24.214], [0.551, 8.275, 24.59], [1.926, 7.983, 17.362], [1.63, 2.587, 16.86], [3.617, 0.688, 17.139], [9.302, 0.254, 22.824], [2.461, 8.212, 20.51], [5.8, 8.228, 22.628], [4.174, 0.139, 18.962], [7.48, 9.397, 20.931], [5.803, 5.505, 22.822], [9.244, 3.878, 18.97], [7.549, 8.276, 24.587], [10.309, 7.375, 16.921], [7.552, 3.027, 24.588], [4.098, 4.133, 21.007], [0.549, 3.026, 24.586], [0.552, 4.394, 23.112], [9.302, 6.979, 24.215], [9.303, 5.506, 22.825], [3.786, 7.733, 16.913], [9.635, 2.829, 20.55], [9.463, 6.455, 19.528], [6.788, 0.444, 15.055], [8.498, 10.192, 15.25], [2.313, 4.088, 18.746], [6.025, 9.556, 16.025], [6.039, 1.229, 19.463], [7.492, 0.068, 19.305], [0.427, 5.257, 18.621], [1.489, 6.789, 14.098], [2.44, 8.415, 13.506], [8.123, 0.532, 17.682], [6.323, 3.956, 18.704], [4.035, 7.562, 13.707], [1.478, 1.705, 14.397], [6.516, 4.106, 16.297], [5.41, 5.868, 13.3], [5.862, 6.122, 15.538], [2.71, 4.084, 16.82], [7.486, 4.028, 20.97], [3.121, 9.321, 12.108], [8.803, 9.091, 18.877], [6.242, 1.863, 15.997], [5.318, 9.401, 11.9], [3.756, 2.724, 11.565], [7.947, 7.854, 16.419], [0.675, 8.892, 12.85]]}, "notes_on_the_results": {"known_limit": "Where our DFT code holds a lanthanide's 4f shell in the core, it uses pslibrary's PAW files with an added f projector. That projector was set by agreement with VASP, so a repeat in VASP isn't wholly independent. "}, "run_times": ["melt and quench of 2 cells with the learned potential PET-MAD, 64 runs (170 atoms): 2,266 to 6,085 s each on 4 vCPUs (AMD EPYC, Intel Xeon).", "r²SCAN relaxation in our DFT code, 127 runs (170 atoms): 151 to 2,371 s each on 16 vCPUs (AMD EPYC, Intel Xeon).", "HSE06 single point in our DFT code, 4 runs (170 atoms): 523 to 592 s each on 16 vCPUs (AMD EPYC)."]}